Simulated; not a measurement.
{"formula": "LiCr2P3O10", "space_group": "P2_1/m", "property": "orbital make-up of the electronic states", "method": {"name": "r²SCAN+U (U = 1 eV on Cr), with Löwdin's projections of the states", "program": "our DFT code", "known_error": "In our tests on eleven compounds of Cr to Ni, VASP's U, which acts on other orbitals than our DFT code's, gave the d states 1 to 9 points more of the valence edge, in one made the lowest empty state another band's, and moved the d states' centre up by up to 0.4 eV and the anion's p down by up to 0.6 in the five where those were compared, while another choice of orbitals often changes a share by 10 to 60% of itself."}, "notes": ["Our DFT code projects the states on free atoms' orbitals, made orthogonal by Löwdin's method, and our own script averages over energy, so counts and shares are approximate.", "A shell's centre is the mean energy of the middle 80% of its filled states, over all its element's atoms, and its marks are the means around their 10% and 90% points. Its count includes its share of the bonds, so a formally empty shell has one too.", "Energies are from the valence-band top, and states are counted down to −12 eV. A shell may have gaps between its marks, so its centre is a mean and needn't be a level. Weight in a distant band can pull a mark far out, and the centre too.", "The U lowers the filled states of the shell that it acts on and raises the empty ones, so these figures depend on its size.", "The shares of the highest filled and the lowest empty state are means over any states that are degenerate with them. Those within 0.3 eV can differ, since a flatter band nearby can outweigh that state.", "The rest of the states lies in shells that aren't named, such as most elements' outer s, or in no orbital, as between the atoms. Most metals' empty p shells aren't projected on, so their neighbours' counts and shares take in part of that weight.", "The remaining notes are on the crystal's structure and ground state.", "In our tests on oxides, the gap in r²SCAN with a U missed measured ones by 0.5 eV on average, and was about as often too wide as too narrow.", "r²SCAN+U can choose the wrong magnetic order, or give one to a crystal that really has none."], "caution": "Some of these results are doubtful; see the notes after them.", "structure": {"cell": {"a": 4.687, "b": 8.484, "c": 9.399, "beta": 102.49}, "sites": [["Li", "2a", 0, 0, 0], ["Cr", "4f", 0.0384, 0.0646, 0.3321], ["P", "2e", 0.3266, 0.25, 0.8247], ["P", "2e", 0.4691, 0.25, 0.1345], ["P", "2e", 0.5807, 0.25, 0.5502], ["O", "2e", 0.2762, 0.25, 0.4488], ["O", "2e", 0.5346, 0.25, 0.7151], ["O", "2e", 0.5616, 0.25, 0.9746], ["O", "2e", 0.7733, 0.25, 0.2375], ["O", "4f", 0.1521, 0.1003, 0.8154], ["O", "4f", 0.2529, 0.6014, 0.4659], ["O", "4f", 0.3012, 0.1007, 0.1433]], "relaxed_in": "r²SCAN+U (U = 1 eV on Cr)", "starting_structure": "a calculated one from the Materials Project"}, "values": {"filled_shells": {"Cr 3d": {"electrons_per_atom": 4.4, "centre_eV": -1.64, "lower_mark_eV": -6.1, "upper_mark_eV": 0.0}, "P 3p": {"electrons_per_atom": 1.0, "centre_eV": -7.95, "lower_mark_eV": -10.5, "upper_mark_eV": -4.9}, "O 2p": {"electrons_per_atom": 4.9, "centre_eV": -5.74, "lower_mark_eV": -9.0, "upper_mark_eV": -3.5}}, "shares_within_0.3_eV_of_the_valence_band_top_percent": {"Cr 3d": 79, "O 2p": 13, "P 3p": 1, "the rest": 7}, "shares_within_0.3_eV_of_the_conduction_band_bottom_percent": {"Cr 3d": 76, "O 2p": 11, "P 3p": 2, "the rest": 10}, "shares_of_the_highest_filled_state_percent": {"Cr 3d": 78, "O 2p": 14, "P 3p": 1, "the rest": 7}, "shares_of_the_lowest_empty_state_percent": {"Cr 3d": 78, "O 2p": 9, "P 3p": 2, "the rest": 11}}, "ground_state": {"method": "r²SCAN+U", "program": "our DFT code", "energy_above_hull_meV_per_atom": 64, "magnetic_order": "antiferromagnetic"}, "notes_on_the_results": {"notes": ["What a shell has below the lowest energy that is counted, as in the 2s bands of N, O and F, is left out, so its count can be short. That limit may run through a band here, so the marks and centres of P 3p may depend on it.", "The remaining notes are on the crystal's structure and ground state.", "The electrons with a U may settle in several states, and this is the lowest that a search found in this cell."]}, "run_times": {"this_property": ["Our DFT code, r²SCAN+U single point with density of states (32 atoms, 54 k-points, 504-point k-mesh for the density of states, spin-polarised): 6.3 min on 16 vCPUs (Intel Xeon)."]}}